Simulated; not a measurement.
{"title": "Infrared bands before and after a step. First ligand exchange, on β-Si₃N₄(0001) with 6.0 NH₂ and 6.0 NH per nm²: SiMe₂(NMe₂)₂ binds at N–H and loses Me as CH₄", "sort": "first ligand exchange", "process": "Steps of this sort occur in an inhibitor's adsorption for area-selective deposition. These molecules and this surface are one of many combinations that were calculated for comparison, and need not be a working process.", "equation": "N–H* + SiMe₂(NMe₂)₂ → N–SiMe(NMe₂)₂* + CH₄", "notation": "A star marks what is bound to the surface. Me is methyl and NMe₂ is dimethylamido.", "surface": "β-Si₃N₄(0001) with 6.0 NH₂ and 6.0 NH per nm²", "molecules": ["SiMe₂(NMe₂)₂, bis(dimethylamino)dimethylsilane", "CH₄, methane"], "series": [{"series": "on several surfaces: SiMe₂(NMe₂)₂ binds at X–H and loses Me as CH₄", "what_changes": "the surface", "here": "β-Si₃N₄(0001) with 6.0 NH₂ and 6.0 NH per nm²"}, {"series": "on β-Si₃N₄(0001) with 6.0 NH₂ and 6.0 NH per nm²: a precursor of Si binds at N–H and loses Me as CH₄", "what_changes": "the rest of the precursor", "here": "SiMe₂(NMe₂)₂"}, {"series": "on β-Si₃N₄(0001) with 6.0 NH₂ and 6.0 NH per nm²: SiMe₂(NMe₂)₂ binds at N–H and loses L as HL", "what_changes": "which ligand L reacts", "here": "Me"}], "method": {"structures": "The slab was cut from the bulk crystal, with five atomic planes. Its lowest layers are held at the bulk's places, and their cut bonds are capped with H. Its top was annealed with the learned potential PET-MAD-S 1.6, and r²SCAN+rVV10 then chose among several forms. The cell has r²SCAN+rVV10's own lattice constants. The crystal's own narrow channels run straight through the slab, to its held back. A learned potential (or in a few steps a rule) proposed the step's product, and r²SCAN+rVV10 in our DFT code relaxed it and the surface before the step. Lower forms may exist. The periodic cell is 13.16 by 13.16 Å at 120°, with about 10 Å of vacuum along z. For this record each method relaxed all but the 60 held atoms again, in that same cell, by our quasi-Newton optimiser on VASP's forces, to 0.015 eV/Å unless a doubt says otherwise.", "dft": "Plane-wave PAW DFT in VASP 6.6.1, with a cutoff of 520 eV, the Γ point alone, Gaussian smearing of 0.01 eV, a dipole correction, and no spin unless a note says so. A value is r²SCAN+rVV10's unless it names another method.", "vibrations": "Each method's force constants are from central differences of its forces, at ±0.03 Å, or ±0.015 Å for an H on C, N, O, F or another H. Only the atoms whose positions are listed move: the added and the reacting groups, some other groups whose bond to H the step stretches, shortens or turns, and some of the atoms that hold them. The others are held in place, and atoms that a translation of the slab relates share their constants.", "bands": "A band gathers nearby modes with one assignment, and gives their summed intensity and their mean wavenumber, weighted by the intensities of r²SCAN+rVV10's modes. Another method's modes, and those with every moving H replaced by D, are matched by overlap, and left out where that is poor. Modes under 300 cm⁻¹ aren't given, nor the slab's own, nor most that are dark because like groups move out of phase. A band's coupling is the kinetic energy that the held neighbours would have as free masses, as a share of its own. It's stated from 4%, where the band is less sure, and the band is left out from 8%, or from 30% for a ligand's own motion. Some that are given still lie among the slab's own phonons, and would mix with them.", "assignments": "Our code makes the assignments, by each bond's share of the potential energy and the bends' kinetic energies. Shares are rough for bends, and for bonds in a ring or a bridge, so a name with a share under half is unsure too. “On” lists a group's bonded neighbours, and a dash says nothing of a bond's order. Symmetric and antisymmetric compare a bridge's bonds to like atoms, and otherwise the like bonds of the atom that is named first. A skeletal bend changes the directions of the named atom's bonds to heavy atoms. Its share is scaled down above 1100 cm⁻¹, where such motion is mostly recoil. A group is called hydrogen-bonded if its H points towards a C, N, O or F within 2.2 Å, and weakly so within 2.6 Å. Those limits are 2.3 and 2.9 Å for a heavier chalcogen or halogen, and 1.8 and 2.05 Å for a hydride. A force constant is the Cartesian one between the bond's two atoms, along the bond, and not a valence one.", "intensities": "An intensity is the usual double-harmonic one, per mole of cells, for only the named directions of the field. The normal one is from the slope of the whole cell's dipole, so it includes the slab's screening, and is that for a field in the vacuum. That slope is found from the forces in fields of ±0.1 V/Å in PBEsol, and otherwise from the displacements. The in-plane one sums both directions, from PBEsol's Born charges by perturbation theory, with no dipole correction. These are rough on so few k-points, and what their sum misses zero by is taken off the slab's own heavy atoms. ", "anharmonicity": "“With anharmonicity” is an estimate for stretches of H, which takes each bond as a Morse oscillator whose exponent is from DFT's forces at ±0.06 Å, with one exponent for all of a carbon's H. It's rough for hydrogen-bonded groups."}, "known_errors": ["Against 27 measured bands of groups on oxides and nitrides, mostly as powders or films, r²SCAN+rVV10's wavenumbers (with anharmonicity for stretches of H, and otherwise harmonic) are a median 1.5% off, or 27 cm⁻¹, with 11 too high. 25 are within 6%, and the worst is 9% off. Of 24 differences of 20 cm⁻¹ or more between like bands, 19 have the right sign, and their median error is 60%. 2 more measured bands couldn't be matched with a calculated one. 1 hadn't finished, and couldn't turn the verdict. That missed our marks, which were a median of 2.5%, nine in ten within 6%, four signs in five, and differences to 50%.", "Intensities weren't checked on surfaces. In 21 measured bands of 8 small gases, r²SCAN+rVV10's are a median 18% off, and lie between 0.7 and 1.6 times the measured ones, which are themselves unsure by 10 to 20%.", "On 10 structures, letting one more shell of atoms move moved the bands above 1200 cm⁻¹ by a median of under 0.1% (at most 0.9%), and moved or split the lower ones by a median 0.7% (at most 7.4%). The former's intensities of over 10 km/mol changed by a median of under 1% (at most 87%).", "On 10 structures, a cutoff of 800 eV with finer grids (or on a metal a finer k-mesh and semicore shells) moved the bands above 1200 cm⁻¹ by a median 0.4% (at most 0.9%), and moved or split the lower ones by a median 0.2% (at most 2.1%). The former's intensities of over 10 km/mol changed by a median 3% (at most 25%).", "Wavenumbers are unscaled, and are for this one structure at rest, with its periodic images moving in phase. Overtones, Fermi resonances, line widths, temperature, other conformers and sites, and coupling to groups that are held are all left out."], "before_the_step": {"moving_atoms": "Si₂N₃H₅", "modes_given": "13 of 30", "bands": [{"assignment": "antisymmetric N–H stretch of weakly hydrogen-bonded NH₂ on Si", "at": "N134 N143", "modes": 2, "harmonic_per_cm": {"r²SCAN+rVV10": 3601, "rev-vdW-DF2": 3491, "PBEsol": 3509}, "with_anharmonicity_per_cm": 3442, "harmonic_with_D_per_cm": 2654, "bond_Å": {"r²SCAN+rVV10": 1.011, "rev-vdW-DF2": 1.021, "PBEsol": 1.023}, "force_constant_eV_per_Å2": 41.9, "hydrogen_bond": "2.24 Å from H to N"}, {"assignment": "symmetric N–H stretch of weakly hydrogen-bonded NH₂ on Si", "at": "N134 N143", "modes": 2, "harmonic_per_cm": {"r²SCAN+rVV10": 3498, "rev-vdW-DF2": 3392, "PBEsol": 3367}, "with_anharmonicity_per_cm": 3339, "harmonic_with_D_per_cm": 2529, "normal_intensity_km_per_mol": {"r²SCAN+rVV10": 0.0, "rev-vdW-DF2": 0.0, "PBEsol": 4.0}, "bond_Å": {"r²SCAN+rVV10": 1.011, "rev-vdW-DF2": 1.021, "PBEsol": 1.023}, "force_constant_eV_per_Å2": 41.9, "hydrogen_bond": "2.24 Å from H to N"}, {"assignment": "N–H stretch of weakly hydrogen-bonded NH on two Si", "at": "N104", "modes": 1, "harmonic_per_cm": {"r²SCAN+rVV10": 3395, "rev-vdW-DF2": 3261, "PBEsol": 3162}, "with_anharmonicity_per_cm": 3222, "harmonic_with_D_per_cm": 2480, "bond_Å": {"r²SCAN+rVV10": 1.021, "rev-vdW-DF2": 1.032, "PBEsol": 1.04}, "force_constant_eV_per_Å2": 38.1, "hydrogen_bond": "2.24 Å from H to N"}, {"assignment": "scissor of NH₂ on Si", "at": "N134 N143", "modes": 2, "harmonic_per_cm": {"r²SCAN+rVV10": 1529, "rev-vdW-DF2": 1480, "PBEsol": 1442}, "range_per_cm": [1525, 1530], "harmonic_with_D_per_cm": 1147}, {"assignment": "bend of NH on two Si", "at": "N104", "modes": 1, "harmonic_per_cm": {"r²SCAN+rVV10": 1213, "rev-vdW-DF2": 1188, "PBEsol": 1186}, "harmonic_with_D_per_cm": 1017}, {"assignment": "rock of NH₂ on Si", "at": "N134 N143", "share_percent": 78, "coupling_percent": 5, "modes": 2, "harmonic_per_cm": {"r²SCAN+rVV10": 882, "rev-vdW-DF2": 871, "PBEsol": 883}, "range_per_cm": [876, 897], "by_field_per_cm": {"normal": 893, "in_plane": 882}, "harmonic_with_D_per_cm": 708}, {"assignment": "Si–N stretch of NH₂ on Si", "at": "N134 N143", "modes": 2, "harmonic_per_cm": {"r²SCAN+rVV10": 837, "rev-vdW-DF2": 811, "PBEsol": 826}, "range_per_cm": [834, 842], "by_field_per_cm": {"normal": 842, "in_plane": 836}, "harmonic_with_D_per_cm": 795, "bond_Å": {"r²SCAN+rVV10": 1.728, "rev-vdW-DF2": 1.741, "PBEsol": 1.732}, "force_constant_eV_per_Å2": 20.2}, {"assignment": "bend of NH on two Si", "at": "N104", "share_percent": 78, "coupling_percent": 4, "modes": 1, "harmonic_per_cm": {"r²SCAN+rVV10": 772, "rev-vdW-DF2": 781, "PBEsol": 838}, "normal_intensity_km_per_mol": {"r²SCAN+rVV10": 0.1, "rev-vdW-DF2": 0.1, "PBEsol": 14}}], "strongest_left_out_for_their_coupling": ["wag of NH₂ on Si", "torsion of NH₂ on Si", "antisymmetric Si–N stretch of NH on two Si", "symmetric Si–N stretch of NH on two Si", "skeletal bend at NH on two Si"], "positions_Å": "Si86 1.54 9.81 11.77; Si89 3.90 11.62 11.77; N104 2.17 6.52 11.69; H128 2.93 6.48 12.37; N134 2.10 8.97 13.17; H137 2.03 9.51 14.03; H140 1.79 8.02 13.31; N143 4.34 12.52 13.17; H147 3.91 12.20 14.03; H149 5.32 12.73 13.30"}, "after_the_step": {"moving_atoms": "Si₃C₅H₁₉N₅", "modes_given": "59 of 96", "bands": [{"assignment": "antisymmetric N–H stretch of weakly hydrogen-bonded NH₂ on Si", "at": "N143", "modes": 1, "harmonic_per_cm": {"r²SCAN+rVV10": 3583, "rev-vdW-DF2": 3472, "PBEsol": 3463}, "with_anharmonicity_per_cm": 3422, "harmonic_with_D_per_cm": 2639, "bond_Å": {"r²SCAN+rVV10": 1.012, "rev-vdW-DF2": 1.022, "PBEsol": 1.024}, "force_constant_eV_per_Å2": 41.6, "hydrogen_bond": "2.25 Å from H to N"}, {"assignment": "symmetric N–H stretch of weakly hydrogen-bonded NH₂ on Si", "at": "N143", "modes": 1, "harmonic_per_cm": {"r²SCAN+rVV10": 3467, "rev-vdW-DF2": 3354, "PBEsol": 3345}, "with_anharmonicity_per_cm": 3305, "harmonic_with_D_per_cm": 2506, "bond_Å": {"r²SCAN+rVV10": 1.014, "rev-vdW-DF2": 1.024, "PBEsol": 1.026}, "force_constant_eV_per_Å2": 40.7, "hydrogen_bond": "2.24 Å from H to N"}, {"assignment": "N–H stretch of hydrogen-bonded NH on two Si", "at": "N104 N134", "modes": 2, "harmonic_per_cm": {"r²SCAN+rVV10": 3331, "rev-vdW-DF2": 3202, "PBEsol": 3111}, "range_per_cm": [3322, 3344], "by_field_per_cm": {"normal": 3343, "in_plane": 3331}, "with_anharmonicity_per_cm": 3147, "harmonic_with_D_per_cm": 2433, "bond_Å": {"r²SCAN+rVV10": 1.024, "rev-vdW-DF2": 1.035, "PBEsol": 1.043}, "force_constant_eV_per_Å2": 36.7, "hydrogen_bond": "2.07 Å from H to N"}, {"assignment": "C–H stretch of CH₃ on N", "at": "C180", "modes": 1, "harmonic_per_cm": {"r²SCAN+rVV10": 3131, "rev-vdW-DF2": 3049, "PBEsol": 3036}, "with_anharmonicity_per_cm": 3007, "harmonic_with_D_per_cm": 2312, "normal_intensity_km_per_mol": {"r²SCAN+rVV10": 5.2, "rev-vdW-DF2": 4.2, "PBEsol": 2.9}, "in_plane_intensity_km_per_mol": {"PBEsol": 0.5}, "bond_Å": {"r²SCAN+rVV10": 1.089, "rev-vdW-DF2": 1.097, "PBEsol": 1.101}, "force_constant_eV_per_Å2": 30.7}, {"assignment": "antisymmetric C–H stretch of CH₃ on N", "at": "C169 C171 C178", "modes": 3, "harmonic_per_cm": {"r²SCAN+rVV10": 3096, "rev-vdW-DF2": 3010, "PBEsol": 3018}, "range_per_cm": [3090, 3102], "with_anharmonicity_per_cm": 2963, "harmonic_with_D_per_cm": 2289, "normal_intensity_km_per_mol": {"r²SCAN+rVV10": 2.5, "rev-vdW-DF2": 2.1, "PBEsol": 1.3}, "in_plane_intensity_km_per_mol": {"PBEsol": 42}, "bond_Å": {"r²SCAN+rVV10": 1.092, "rev-vdW-DF2": 1.101, "PBEsol": 1.103}, "force_constant_eV_per_Å2": 29.9}, {"assignment": "antisymmetric C–H stretch of CH₃ on Si", "at": "C165", "modes": 2, "harmonic_per_cm": {"r²SCAN+rVV10": 3084, "rev-vdW-DF2": 2996, "PBEsol": 3024}, "range_per_cm": [3079, 3098], "with_anharmonicity_per_cm": 2955, "harmonic_with_D_per_cm": 2278, "normal_intensity_km_per_mol": {"r²SCAN+rVV10": 7.5, "rev-vdW-DF2": 7.3, "PBEsol": 4.1}, "in_plane_intensity_km_per_mol": {"PBEsol": 14}, "bond_Å": {"r²SCAN+rVV10": 1.095, "rev-vdW-DF2": 1.103, "PBEsol": 1.104}, "force_constant_eV_per_Å2": 29.9}, {"assignment": "symmetric C–H stretch of CH₃ on Si", "at": "C165", "modes": 1, "harmonic_per_cm": {"r²SCAN+rVV10": 3005, "rev-vdW-DF2": 2925, "PBEsol": 2938}, "with_anharmonicity_per_cm": 2876, "harmonic_with_D_per_cm": 2159, "normal_intensity_km_per_mol": {"r²SCAN+rVV10": 4.8, "rev-vdW-DF2": 4.9, "PBEsol": 6.2}, "in_plane_intensity_km_per_mol": {"PBEsol": 7.8}, "bond_Å": {"r²SCAN+rVV10": 1.095, "rev-vdW-DF2": 1.104, "PBEsol": 1.104}, "force_constant_eV_per_Å2": 29.8}, {"assignment": "antisymmetric C–H stretch of CH₃ on N", "at": "C169", "modes": 1, "harmonic_per_cm": {"r²SCAN+rVV10": 2992, "rev-vdW-DF2": 2901, "PBEsol": 2915}, "with_anharmonicity_per_cm": 2854, "harmonic_with_D_per_cm": 2212, "normal_intensity_km_per_mol": {"r²SCAN+rVV10": 10, "rev-vdW-DF2": 8.4, "PBEsol": 6.3}, "in_plane_intensity_km_per_mol": {"PBEsol": 15}, "bond_Å": {"r²SCAN+rVV10": 1.099, "rev-vdW-DF2": 1.109, "PBEsol": 1.111}, "force_constant_eV_per_Å2": 27.7}, {"assignment": "C–H stretch of CH₃ on N", "at": "C171 C178 C180", "modes": 3, "harmonic_per_cm": {"r²SCAN+rVV10": 2976, "rev-vdW-DF2": 2884, "PBEsol": 2898}, "range_per_cm": [2967, 2987], "by_field_per_cm": {"normal": 2982, "in_plane": 2976}, "with_anharmonicity_per_cm": 2846, "harmonic_with_D_per_cm": 2195, "normal_intensity_km_per_mol": {"r²SCAN+rVV10": 20, "rev-vdW-DF2": 22, "PBEsol": 17}, "in_plane_intensity_km_per_mol": {"PBEsol": 250}, "bond_Å": {"r²SCAN+rVV10": 1.1, "rev-vdW-DF2": 1.109, "PBEsol": 1.111}, "force_constant_eV_per_Å2": 27.6}, {"assignment": "symmetric C–H stretch of CH₃ on N", "at": "C169", "modes": 1, "harmonic_per_cm": {"r²SCAN+rVV10": 2938, "rev-vdW-DF2": 2852, "PBEsol": 2861}, "with_anharmonicity_per_cm": 2800, "harmonic_with_D_per_cm": 2117, "normal_intensity_km_per_mol": {"r²SCAN+rVV10": 38, "rev-vdW-DF2": 40, "PBEsol": 31}, "in_plane_intensity_km_per_mol": {"PBEsol": 50}, "bond_Å": {"r²SCAN+rVV10": 1.102, "rev-vdW-DF2": 1.111, "PBEsol": 1.113}, "force_constant_eV_per_Å2": 27.2}, {"assignment": "C–H stretch of CH₃ on N", "at": "C171 C178 C180", "modes": 3, "harmonic_per_cm": {"r²SCAN+rVV10": 2910, "rev-vdW-DF2": 2819, "PBEsol": 2839}, "range_per_cm": [2898, 2924], "by_field_per_cm": {"normal": 2922, "in_plane": 2904}, "with_anharmonicity_per_cm": 2783, "harmonic_with_D_per_cm": 2100, "normal_intensity_km_per_mol": {"r²SCAN+rVV10": 120, "rev-vdW-DF2": 120, "PBEsol": 130}, "in_plane_intensity_km_per_mol": {"PBEsol": 240}, "bond_Å": {"r²SCAN+rVV10": 1.104, "rev-vdW-DF2": 1.114, "PBEsol": 1.115}, "force_constant_eV_per_Å2": 26.4}, {"assignment": "scissor of NH₂ on Si", "at": "N143", "share_percent": 67, "mixed_with": "antisymmetric deformation of CH₃ on N (19%)", "modes": 1, "harmonic_per_cm": {"r²SCAN+rVV10": 1539, "rev-vdW-DF2": 1492, "PBEsol": 1460}, "harmonic_with_D_per_cm": 1151}, {"assignment": "antisymmetric deformation of CH₃ on N", "at": "C169 C171 C178 C180", "share_percent": 80, "mixed_with": "umbrella of CH₃ on N (11%)", "modes": 8, "harmonic_per_cm": {"r²SCAN+rVV10": 1490, "rev-vdW-DF2": 1446, "PBEsol": 1420}, "range_per_cm": [1455, 1513], "by_field_per_cm": {"normal": 1502, "in_plane": 1483}, "harmonic_with_D_per_cm": 1072, "normal_intensity_km_per_mol": {"r²SCAN+rVV10": 34, "rev-vdW-DF2": 31, "PBEsol": 41}, "in_plane_intensity_km_per_mol": {"PBEsol": 78}}, {"assignment": "umbrella of CH₃ on N", "at": "C169 C171 C178 C180", "share_percent": 72, "mixed_with": "antisymmetric deformation of CH₃ on N (18%)", "modes": 4, "harmonic_per_cm": {"r²SCAN+rVV10": 1456, "rev-vdW-DF2": 1415, "PBEsol": 1387}, "range_per_cm": [1430, 1463], "harmonic_with_D_per_cm": 1104, "normal_intensity_km_per_mol": {"r²SCAN+rVV10": 1.5, "rev-vdW-DF2": 2.4, "PBEsol": 4.6}, "in_plane_intensity_km_per_mol": {"PBEsol": 4.3}}, {"assignment": "antisymmetric deformation of CH₃ on Si", "at": "C165", "share_percent": 73, "modes": 2, "harmonic_per_cm": {"r²SCAN+rVV10": 1453, "rev-vdW-DF2": 1414, "PBEsol": 1385}, "range_per_cm": [1444, 1454], "harmonic_with_D_per_cm": 1049, "normal_intensity_km_per_mol": {"r²SCAN+rVV10": 1.7, "rev-vdW-DF2": 1.6, "PBEsol": 2.0}, "in_plane_intensity_km_per_mol": {"PBEsol": 3.5}}, {"assignment": "rock of CH₃ on N", "at": "C169 C171 C178 C180", "share_percent": 55, "mixed_with": "antisymmetric deformation of CH₃ on N (19%)", "modes": 2, "harmonic_per_cm": {"r²SCAN+rVV10": 1302, "rev-vdW-DF2": 1263, "PBEsol": 1260}, "range_per_cm": [1299, 1305], "normal_intensity_km_per_mol": {"r²SCAN+rVV10": 19, "rev-vdW-DF2": 19, "PBEsol": 18}, "in_plane_intensity_km_per_mol": {"PBEsol": 120}}, {"assignment": "umbrella of CH₃ on Si", "at": "C165", "modes": 1, "harmonic_per_cm": {"r²SCAN+rVV10": 1264, "rev-vdW-DF2": 1237, "PBEsol": 1207}, "harmonic_with_D_per_cm": 998, "normal_intensity_km_per_mol": {"r²SCAN+rVV10": 5.3, "rev-vdW-DF2": 5.2, "PBEsol": 5.0}, "in_plane_intensity_km_per_mol": {"PBEsol": 57}}, {"assignment": "bend of NH on two Si", "at": "N104 N134", "share_percent": 72, "modes": 2, "harmonic_per_cm": {"r²SCAN+rVV10": 1208, "rev-vdW-DF2": 1181, "PBEsol": 1171}, "range_per_cm": [1197, 1231], "by_field_per_cm": {"normal": 1211, "in_plane": 1206}}, {"assignment": "antisymmetric N–C stretch of CH₃ on N", "at": "C169 C171 C178 C180", "share_percent": 69, "modes": 2, "harmonic_per_cm": {"r²SCAN+rVV10": 1191, "rev-vdW-DF2": 1165, "PBEsol": 1194}, "range_per_cm": [1189, 1204], "by_field_per_cm": {"normal": 1195, "in_plane": 1190}, "harmonic_with_D_per_cm": 1180, "bond_Å": {"r²SCAN+rVV10": 1.449, "rev-vdW-DF2": 1.453, "PBEsol": 1.444}, "force_constant_eV_per_Å2": 20.9}, {"assignment": "rock of CH₃ on N", "at": "C169 C171 C178 C180", "modes": 2, "harmonic_per_cm": {"r²SCAN+rVV10": 1163, "rev-vdW-DF2": 1130, "PBEsol": 1115}, "harmonic_with_D_per_cm": 932, "normal_intensity_km_per_mol": {"r²SCAN+rVV10": 1.8, "rev-vdW-DF2": 1.4, "PBEsol": 1.2}}, {"assignment": "rock of CH₃ on N", "at": "C169 C171 C178 C180", "modes": 4, "harmonic_per_cm": {"r²SCAN+rVV10": 1092, "rev-vdW-DF2": 1062, "PBEsol": 1049}, "range_per_cm": [1083, 1123], "harmonic_with_D_per_cm": 840}, {"assignment": "symmetric N–C stretch of CH₃ on N", "at": "C169 C171 C178 C180", "share_percent": 60, "mixed_with": "rock of CH₃ on N (22%)", "modes": 2, "harmonic_per_cm": {"r²SCAN+rVV10": 997, "rev-vdW-DF2": 969, "PBEsol": 982}, "range_per_cm": [992, 1007], "by_field_per_cm": {"normal": 1007, "in_plane": 995}, "harmonic_with_D_per_cm": 848, "bond_Å": {"r²SCAN+rVV10": 1.449, "rev-vdW-DF2": 1.454, "PBEsol": 1.444}, "force_constant_eV_per_Å2": 20.8}, {"assignment": "antisymmetric Si–N stretch of NH on two Si", "at": "N134", "modes": 1, "harmonic_per_cm": {"r²SCAN+rVV10": 943, "rev-vdW-DF2": 908, "PBEsol": 912}, "bond_Å": {"r²SCAN+rVV10": 1.728, "rev-vdW-DF2": 1.742, "PBEsol": 1.737}, "force_constant_eV_per_Å2": 18.3}, {"assignment": "rock of NH₂ on Si", "at": "N143", "modes": 1, "harmonic_per_cm": {"r²SCAN+rVV10": 927, "rev-vdW-DF2": 914, "PBEsol": 905}, "harmonic_with_D_per_cm": 736}, {"assignment": "bend of NH on two Si", "at": "N104", "modes": 1, "harmonic_per_cm": {"r²SCAN+rVV10": 867, "rev-vdW-DF2": 875, "PBEsol": 923}, "harmonic_with_D_per_cm": 632, "normal_intensity_km_per_mol": {"r²SCAN+rVV10": 0.4, "rev-vdW-DF2": 1.0, "PBEsol": 60}}, {"assignment": "Si–N stretch of NH₂ on Si", "at": "N143", "modes": 1, "harmonic_per_cm": {"r²SCAN+rVV10": 849, "rev-vdW-DF2": 824, "PBEsol": 836}, "harmonic_with_D_per_cm": 812, "bond_Å": {"r²SCAN+rVV10": 1.723, "rev-vdW-DF2": 1.736, "PBEsol": 1.729}, "force_constant_eV_per_Å2": 20.4}, {"assignment": "rock of CH₃ on Si", "at": "C165", "share_percent": 54, "modes": 2, "harmonic_per_cm": {"r²SCAN+rVV10": 811, "rev-vdW-DF2": 794, "PBEsol": 789}, "range_per_cm": [792, 815], "by_field_per_cm": {"normal": 793, "in_plane": 812}}, {"assignment": "Si–C stretch of CH₃ on Si", "at": "C165", "share_percent": 32, "mixed_with": "skeletal bend at Si on C and three N (21%); symmetric Si–N stretch of NH on two Si (19%)", "modes": 1, "harmonic_per_cm": {"r²SCAN+rVV10": 752, "rev-vdW-DF2": 735, "PBEsol": 737}, "normal_intensity_km_per_mol": {"r²SCAN+rVV10": 0.9, "rev-vdW-DF2": 1.1, "PBEsol": 0.6}, "bond_Å": {"r²SCAN+rVV10": 1.871, "rev-vdW-DF2": 1.881, "PBEsol": 1.873}, "force_constant_eV_per_Å2": 14.3}, {"assignment": "Si–C stretch of CH₃ on Si", "at": "C165", "share_percent": 29, "modes": 1, "harmonic_per_cm": {"r²SCAN+rVV10": 711, "rev-vdW-DF2": 695, "PBEsol": 700}, "bond_Å": {"r²SCAN+rVV10": 1.871, "rev-vdW-DF2": 1.881, "PBEsol": 1.873}, "force_constant_eV_per_Å2": 14.3}, {"assignment": "antisymmetric Si–N stretch of N on two C and Si", "at": "N170 N179", "share_percent": 44, "mixed_with": "symmetric N–C stretch of CH₃ on N (19%)", "modes": 1, "harmonic_per_cm": {"r²SCAN+rVV10": 672, "rev-vdW-DF2": 655, "PBEsol": 651}, "harmonic_with_D_per_cm": 571, "normal_intensity_km_per_mol": {"r²SCAN+rVV10": 0.4, "rev-vdW-DF2": 0.4, "PBEsol": 0.1}, "in_plane_intensity_km_per_mol": {"PBEsol": 0.7}, "bond_Å": {"r²SCAN+rVV10": 1.736, "rev-vdW-DF2": 1.75, "PBEsol": 1.744}, "force_constant_eV_per_Å2": 18.7}, {"assignment": "skeletal bend at N on two C and Si", "at": "N170", "share_percent": 52, "mixed_with": "skeletal bend at Si on C and three N (18%)", "modes": 1, "harmonic_per_cm": {"r²SCAN+rVV10": 348, "rev-vdW-DF2": 336, "PBEsol": 330}, "harmonic_with_D_per_cm": 305}], "strongest_left_out_for_their_coupling": ["wag of NH₂ on Si", "bend of NH on two Si", "symmetric Si–N stretch of NH on two Si", "antisymmetric Si–N stretch of NH on two Si", "symmetric Si–N stretch of N on two C and Si", "skeletal bend at Si on C and three N"]}, "difference_spectrum": {"about": "r²SCAN+rVV10's harmonic spectrum of the moving groups alone, after the step less before, for a field along the normal, with Gaussian lines 20 cm⁻¹ wide at half height. These are its largest peaks above 1050 cm⁻¹ that come from the bands given, each as the km/mol of one line of the same height. A band that only shifts makes a loss beside a gain, though one of the two can be too low or too weak to be listed. Gases aren't included. Nor are any groups that were held, whose intensities can change by as much or more, as an adsorbate screens or turns them.", "peaks": [{"per_cm": 3582, "mostly": "antisymmetric N–H stretch of weakly hydrogen-bonded NH₂ on Si"}, {"per_cm": 3467, "mostly": "symmetric N–H stretch of weakly hydrogen-bonded NH₂ on Si"}, {"per_cm": 3395, "mostly": "N–H stretch of weakly hydrogen-bonded NH on two Si"}, {"per_cm": 3344, "mostly": "N–H stretch of hydrogen-bonded NH on two Si"}, {"per_cm": 2989, "gain": 25, "mostly": "antisymmetric C–H stretch of CH₃ on N"}, {"per_cm": 2923, "gain": 120, "mostly": "C–H stretch of CH₃ on N"}, {"per_cm": 1530, "mostly": "scissor of NH₂ on Si"}, {"per_cm": 1507, "gain": 17, "mostly": "antisymmetric deformation of CH₃ on N"}, {"per_cm": 1302, "gain": 18, "mostly": "rock of CH₃ on N"}, {"per_cm": 1231, "mostly": "bend of NH on two Si"}, {"per_cm": 1196, "mostly": "bend of NH on two Si"}, {"per_cm": 1090, "mostly": "rock of CH₃ on N"}], "held_groups": "By PBEsol's forces in fields of ±0.1 V/Å, and with each bond as a local mode, the held bonds' stretches' summed normal intensity goes from 222 to 204 km/mol for 22 N–H."}, "run_times": ["r²SCAN+rVV10 relaxation in VASP, after a rough warm-up in PBEsol, 2 runs (159 to 181 atoms): 622 to 837 s each on 32 vCPUs (AMD EPYC).", "r²SCAN+rVV10 force constants and dipole derivatives by finite differences in VASP, after a rough warm-up in PBEsol, 15 runs (159 to 181 atoms): 1,017 to 7,246 s each on 32 vCPUs (AMD EPYC).", "rev-vdW-DF2 relaxation in VASP, after a rough warm-up in PBEsol, 2 runs (159 to 181 atoms): 1,133 to 1,405 s each on 16 vCPUs (AMD EPYC, Intel Xeon).", "rev-vdW-DF2 force constants and dipole derivatives by finite differences in VASP, after a rough warm-up in PBEsol, 10 runs (159 to 181 atoms): 921 to 9,216 s each on 16 vCPUs (AMD EPYC).", "PBEsol relaxation in VASP, after a rough warm-up in PBEsol, 2 runs (159 to 181 atoms): 748 to 880 s each on 16 vCPUs (AMD EPYC).", "PBEsol force constants and dipole derivatives by finite differences in VASP, after a rough warm-up in PBEsol, 10 runs (159 to 181 atoms): 569 to 4,517 s each on 16 vCPUs (AMD EPYC, Intel Xeon).", "PBEsol Born charges by perturbation theory in VASP, after a rough warm-up in PBEsol, 2 runs (159 to 181 atoms): 4,001 to 5,508 s each on 16 vCPUs (AMD EPYC).", "PBEsol forces in two fields along the normal in VASP, after a rough warm-up in PBEsol, 2 runs (159 to 181 atoms): 367 to 403 s each on 16 vCPUs (AMD EPYC)."]}